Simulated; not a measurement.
{"formula": "Ba4Fe3O10", "space_group": "Cmce", "property": "relaxed structure and formation energy", "method": {"name": "r²SCAN+U (U = 2.5 eV on Fe)", "program": "dft", "known_error": "On oxides and halides with a U in our tests, it missed measured formation enthalpies by 0.03 eV per atom and volumes by 1% on average. Its competing phases and elements may have used any of our builds. Put on one zero, their energies agreed within 0.13 meV per atom in nine of ten, but about one magnetic run in fifty ended in another state."}, "notes": ["A learned potential took the relaxation's first steps, and DFT finished it. No distortion of lower symmetry was looked for, except any that an order of spins or orbitals brings, so the crystal may be unstable against one.", "The hull is built from a list of measured and predicted phases of these elements, in the same method. Most of those were relaxed by a learned potential and then loosely by DFT, which in a few left the potential's cell as it was.", "The energies of the metals with a U, and of O₂, F₂ and Cl₂, each have a shift that is fitted to measured formation enthalpies.", "A label such as Ba1 counts that element's sites, in the structure's order.", "The formation energy is relative to bcc Ba, Fe's fitted energy and O₂'s fitted energy.", "Our list of phases has no other structure of this formula, so none was compared.", "In our tests on oxides, the gap in r²SCAN with a U missed measured ones by 0.5 eV on average, and was about as often too wide as too narrow.", "r²SCAN+U can choose the wrong magnetic order, or give one to a crystal that really has none."], "caution": "Some of these results are doubtful; see the notes after them.", "values": {"formation_energy_eV_per_atom": -2.288, "energy_above_hull_meV_per_atom": 13, "band_gap_eV": 0.69, "gap_is_direct": true, "least_direct_gap_eV": 0.69, "density_g_per_cm3": 6.02, "volume_Å3_per_atom": 14.23, "magnetic_order": "ferrimagnetic", "kind_of_order_is_decided_in_this_method": false, "net_moment_μB_per_formula_unit": 6.0, "dimensions_of_bonding": 3, "is_polar": false, "nearest_neighbours_Å": {"Fe–O": 1.81, "Ba–O": 2.62}, "neighbours": {"Ba1": "10 O at 2.62 to 2.90 Å", "Ba2": "11 O at 2.78 to 3.27 Å", "Fe1": "6 O (4 at 1.88 and 2 at 1.93 Å) [FeO₆ octahedron, angles 84 to 96°]", "Fe2": "6 O at 1.81 to 2.04 Å [FeO₆ octahedron, uneven bonds, angles 76 to 98°]", "O1": "2 Fe at 1.90 Å (177° apart) and 4 Ba (2 at 2.90 and 2 at 2.93 Å)", "O2 and O4": "2 Fe at 1.88 to 2.04 Å (81 to 82° apart) and 4 Ba at 2.76 to 2.87 Å", "O3": "1 Fe at 1.81 Å and 5 Ba at 2.62 to 3.27 Å"}, "shortest_distances_of_other_pairs_Å": {"Fe–Fe": 2.57, "Ba–Fe": 3.39, "Ba–Ba": 3.7}, "lowest_mixture_of_other_formulas": [{"formula": "BaFeO3", "space_group": "R3m", "share_of_atoms": 0.588, "formation_energy_eV_per_atom": -2.208}, {"formula": "Ba2FeO4", "space_group": "I4/mmm", "share_of_atoms": 0.412, "formation_energy_eV_per_atom": -2.434, "structure_is_by_analogy": true}], "energy_above_that_mixture_meV_per_atom": 13}, "structure": {"cell": {"a": 5.729, "b": 13.098, "c": 12.891}, "sites": [["Ba", "8f", 0, 0.0355, 0.361], ["Ba", "8f", 0, 0.2422, 0.1074], ["Fe", "4a", 0, 0, 0], ["Fe", "8f", 0, 0.1262, 0.8469], ["O", "8e", 0.25, 0.3774, 0.25], ["O", "8f", 0, 0.0287, 0.1467], ["O", "8f", 0, 0.2356, 0.3551], ["O", "16g", 0.22, 0.1017, 0.9685]], "relaxed_in": "r²SCAN+U (U = 2.5 eV on Fe)", "before_relaxation": {"source": "a guess, made by putting other elements into another crystal's structure, and relaxing or resizing it with learned potentials", "space_group": "Cmce", "cell": {"a": 5.72, "b": 13.034, "c": 12.865}, "sites": [["Ba", "8f", 0, 0.0398, 0.3602], ["Ba", "8f", 0, 0.2463, 0.1046], ["Fe", "4a", 0, 0, 0], ["Fe", "8f", 0, 0.1228, 0.847], ["O", "8e", 0.25, 0.3821, 0.25], ["O", "8f", 0, 0.0326, 0.1437], ["O", "8f", 0, 0.2414, 0.3588], ["O", "16g", 0.2227, 0.1009, 0.9667]]}}, "notes_on_the_results": {"notes": ["Through its 10 O, Ba1 shares faces with 7 Ba and 5 Fe, an edge with 1 Ba, and corners with 6 Ba and 4 Fe. Through its 11 O, Ba2 shares faces with 8 Ba and 5 Fe, an edge with 1 Ba, and corners with 8 Ba and 3 Fe. Through its 6 O, Fe1 shares faces with 6 Ba and 2 Fe, and corners with 6 Ba. Through its 6 O, Fe2 shares faces with 7 Ba and 1 Fe, and corners with 4 Ba and 2 Fe (Fe–O–Fe 177°).", "The Ba₂FeO₄ in the mixture lies 25 meV per atom below a measured form, which is in space group P2_1/c (COD 4318033).", "The relaxed crystal is itself among the listed phases, one built by analogy with a form of Ba₄Ru₃O₁₀.", "The magnetic order is undecided, since the lowest states are too close to rank with confidence.", "Occupations of the d shells' natural orbitals, out of 1 for each spin, with U = 2.5 eV on Fe: Fe1, majority 0.99 × 3, 0.54, 0.53 and minority 0.96, 0.40, 0.36, 0.15 × 2; Fe2, majority 1.00 × 3, 0.91, 0.84 and minority 0.34, 0.29, 0.18, 0.17, 0.14.", "The electrons with a U may settle in several states, and this is the lowest that a search found in this cell.", "The band gap is direct, at Γ. Both edges of the gap belong to the majority spin. The valence bands are as high at a point near k = (0.13, 0, 0), to within 0.01 eV. Here k is in the reciprocal axes of the conventional cell."]}, "run_times": {"relaxation_and_ground_state": ["The learned potential PET-OMat, first guess at the structure, which DFT may not use (34 atoms): 17 s on 4 vCPUs (AMD EPYC).", "r²SCAN+U single point, 35 runs (spin-polarised): from 12 s (34 atoms, 24 k-points, light settings) to 95 s (34 atoms, 24 k-points) on 16 vCPUs (AMD EPYC), summing to 15 min.", "r²SCAN+U single point, 10 runs (34 atoms): from 25 s (12 k-points, spin-polarised, light settings) to 79 s (24 k-points, spin-polarised) on 4 vCPUs (AMD EPYC), summing to 7.9 min.", "r²SCAN+U search for the lowest filling of the orbitals (34 atoms, 12 k-points, spin-polarised, light settings): 13 min on 16 vCPUs (AMD EPYC).", "r²SCAN+U search for the lowest filling of the orbitals, 2 runs (34 atoms, 12 k-points, spin-polarised, light settings): 56 s to 10 min each on 4 vCPUs (AMD EPYC).", "r²SCAN+U relaxation, 5 runs (spin-polarised): from 48 s (34 atoms, 48 k-points, 6 steps) to 1.9 min (34 atoms, 80 k-points, 9 steps) on 16 vCPUs (AMD EPYC), summing to 6.3 min.", "r²SCAN+U single point with band energies, 2 runs (34 atoms, 80 k-points, spin-polarised): 38 s (bands at 19 k-points) and 67 s (bands at 72 k-points) on 16 vCPUs (AMD EPYC).", "Together these used 11 vCPU-hours."]}}